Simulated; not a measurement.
{"formula": "BiZn2ScO6", "space_group": "R3", "property": "lattice thermal conductivity", "of": {"temperature_K": 600}, "method": {"name": "the phonons' Boltzmann equation with three-phonon, four-phonon and isotope scattering, and wave-like tunnelling between branches, on forces from r²SCAN", "program": "The DFT code, phono3py 4.13 and FourPhonon 1.3, with our own scripts for the force constants", "known_error": "In our test of r²SCAN near 300 K on 7 crystals with such strongly damped phonons, it was typically a factor of 1.4 from the measured value, and mostly too low."}, "notes": ["The crystal is taken as perfectly ordered, and any mixing of its elements on one kind of site, as in a solid solution, would usually lower the conductivity, and greatly if their masses differ widely.", "The conductivity is a mean over directions, for the perfect lattice as it is at 0 K, whether or not that survives to this temperature.", "The force constants were fitted to the forces in 142 randomly displaced supercells, with Born charges found by perturbation theory with r²SCAN.", "The strongest bonds set the cubic forces' share, which says little of a loosely held atom.", "The carriers' medians are weighted by the heat that each mode carries, and that of the free path needn't be the product of the other two. These medians follow whichever modes still carry the heat, so more scattering can raise them.", "Branches are counted from the lowest at each wavevector.", "The phonons' mesh has 1,089 wavevectors, and a listed mode's share of the heat is that of all its equivalent wavevectors together. The modes nearest Γ also stand for the longer waves that the mesh misses, so their shares, and those of the lowest frequencies, depend on the mesh. The four-phonon rates are sampled at random, so the lifetime and share of a mode that is scattered mostly that way can be far off.", "Tunnelling between branches is in the conductivity, and is left out of the shares of the heat and of the medians.", "An element's sites are numbered in the order in which the structure lists them.", "Wavevectors q are in the reciprocal axes of the conventional cell.", "The vibrations are calculated without spin–orbit coupling, which can shift them with such heavy atoms.", "The remaining notes are on the crystal's structure and ground state.", "The gap of an oxide of Zn, Cd, In or tetravalent Sn in r²SCAN is often half the real one."], "caution": "Some of these results are doubtful; see the notes after them.", "structure": {"cell": {"a": 5.319, "c": 14.277}, "sites": [["Bi", "3a", 0, 0, 0], ["Zn", "3a", 0, 0, 0.2152], ["Zn", "3a", 0, 0, 0.7145], ["Sc", "3a", 0, 0, 0.497], ["O", "9b", 0.0047, 0.3064, 0.5977], ["O", "9b", 0.0034, 0.6976, 0.0974]], "relaxed_in": "r²SCAN", "starting_structure": "a calculated one from the Alexandria database"}, "values": {"conductivity_W_per_m_K": 1.9, "conductivity_by_axis_W_per_m_K": {"a": 1.9, "b": 1.9, "c": 2.0}, "isotopically_pure_conductivity_W_per_m_K": 1.9, "conductivity_in_100_nm_grains_W_per_m_K": 1.6, "conductivity_by_axis_within_one_100_nm_grain_W_per_m_K": {"a": 1.6, "b": 1.6, "c": 1.6}, "frequency_below_which_heat_is_carried_in_100_nm_grains_cm-1": {"50%": 59, "90%": 245}, "percent_of_heat_by_the_lowest_three_branches_in_100_nm_grains": 76, "lattice_thermal_diffusivity_mm2_per_s": 0.56, "isochoric_heat_capacity_MJ_per_m3_K": 3.34, "heat_carriers": {"median_free_path_nm": 17, "median_speed_km_per_s": 2.9, "median_lifetime_ps": 4.8, "percent_of_heat_capacity_that_carries_half_the_heat": 0.27}, "frequency_below_which_heat_is_carried_cm-1": {"50%": 48, "90%": 201}, "percent_of_heat_by_frequency_cm-1": {"0 to 50": 51, "50 to 100": 30, "100 to 150": 5, "150 to 200": 4, "200 to 250": 2, "250 to 300": 3, "over 300": 5}, "percent_of_heat_by_branch": {"1": 19, "2": 35, "3": 28, "4": 2, "5": 1, "6": 1, "7 to 30": 14}, "modes_that_carry_the_most_heat": [{"branch": 3, "at": "q = (1/11, 0, 0)", "equivalent_wavevectors": 6, "frequency_cm-1": 42, "speed_km_per_s": 6.2, "lifetime_ps": 10.0, "percent_of_heat": 9.7}, {"branch": 2, "at": "q = (1/11, 0, 0)", "equivalent_wavevectors": 6, "frequency_cm-1": 21, "speed_km_per_s": 3.2, "lifetime_ps": 25, "percent_of_heat": 6.6}, {"branch": 3, "at": "q = (0, 0, 1/3)", "equivalent_wavevectors": 2, "frequency_cm-1": 45, "speed_km_per_s": 5.6, "lifetime_ps": 16, "percent_of_heat": 5.9}, {"branch": 2, "at": "q = (1/11, 0, 1/3)", "equivalent_wavevectors": 6, "frequency_cm-1": 33, "speed_km_per_s": 3.1, "lifetime_ps": 15, "percent_of_heat": 3.8}, {"branch": 3, "at": "q = (0, 1/11, 1/3)", "equivalent_wavevectors": 6, "frequency_cm-1": 60, "speed_km_per_s": 5.4, "lifetime_ps": 4.8, "percent_of_heat": 3.7}, {"branch": 2, "at": "q = (0, 1/11, 1/3)", "equivalent_wavevectors": 6, "frequency_cm-1": 33, "speed_km_per_s": 3.0, "lifetime_ps": 14, "percent_of_heat": 3.4}, {"branch": 1, "at": "q = (1/11, 0, 0)", "equivalent_wavevectors": 6, "frequency_cm-1": 20, "speed_km_per_s": 3.0, "lifetime_ps": 14, "percent_of_heat": 3.2}, {"branch": 3, "at": "q = (1/11, 0, 1/3)", "equivalent_wavevectors": 6, "frequency_cm-1": 59, "speed_km_per_s": 5.3, "lifetime_ps": 4.1, "percent_of_heat": 3.0}], "heat_capacity_weighted_anharmonic_linewidth_percent_of_frequency": 7.6, "cubic_forces_at_classical_thermal_displacements_percent_of_harmonic": 24, "four_phonon_percent_of_heat_carrying_phonons_scattering": 29, "tunnelling_percent_of_conductivity": 34}, "ground_state": {"method": "r²SCAN", "program": "dft", "energy_above_hull_meV_per_atom": 32, "magnetic_order": "none"}, "notes_on_the_results": {"notes": ["The conductivity would be 28% higher without four-phonon scattering, and unchanged in the relaxation-time approximation.", "Our own correction for the longest sound waves, which phono3py's mesh samples poorly, gives 12% of the conductivity.", "The grains' walls are taken to scatter every phonon. The conductivity in grains includes 0.64 W/(m K) of tunnelling, which was calculated again with the walls' scattering added to the modes' widths. The values by axis within one grain include tunnelling.", "Tunnelling isn't calculated again for the mean values without four-phonon scattering and with one isotope of each element, but is held at 0.64 W/(m K).", "By the fitted force constants, the lowest optical mode at Γ is 102 cm⁻¹, moving the atoms mostly along c, with 83% of its kinetic energy on Zn (65% on Zn2 and 18% on Zn1) and 12% on Bi; and the lowest mode of the waves that double the cell, at q = (0, 1/2, 1), is 68 cm⁻¹, with 43% of its kinetic energy on Bi, 39% on Zn (20% on Zn2 and 19% on Zn1) and 15% on O. A mode can be low because its atoms are heavy, so these shares needn't show which atom is held most loosely.", "At 600 K its phonons are strongly damped. Heat then also shifts their frequencies, which is left out, and can change the value by a third or more.", "A separate calculation of its harmonic spectrum, by frozen waves, found no imaginary mode at its own wavevectors."]}, "run_times": {"this_property": ["Drawing of randomly displaced supercells: 2 s on 4 vCPUs (AMD EPYC).", "r²SCAN single point, 46 runs: from 6 s to 21 s (both of those: 50 atoms, 12 k-points) on 16 vCPUs, summing to 8.7 min.", "r²SCAN single point, 100 runs: from 17 s (40 atoms, 9 k-points) to 42 s (50 atoms, 9 k-points) on 4 vCPUs (Intel Xeon), summing to 44 min.", "r²SCAN DFPT permittivity and Born charges with their ground state (10 atoms, 5×5×5 k-mesh, further k-points of its own for the field's response): 25 s on 16 vCPUs (Intel Xeon).", "phono3py and FourPhonon, phonon Boltzmann transport with three-phonon scattering and randomly sampled four-phonon processes, after a fit of force constants to given forces (10 atoms, 1,089 three-phonon q-points): 4.5 min on 16 vCPUs (AMD EPYC).", "Together these used 6.6 vCPU-hours."]}}